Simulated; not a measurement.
{"material": "amorphous C₆₆H₂₆Si₈ at 2.274 g/cm³", "nominal_atomic_percent": {"C": 66.0, "H": 26.0, "Si": 8.0}, "how_its_cells_were_made": "Learned potentials (NEPs) cooled 6 melts of about 123 atoms (starting temperature 3900 to 4000 K) at 8.8 to 140 K/ps, at the stated density. Of several coolings of each, the amorphous one of lowest energy was annealed by the learned potential PET-MAD. The amorphous ones were 6 from NEP89. VASP, in r²SCAN+rVV10 without spin, then relaxed each glass's atoms at 0 K. Springs hindered gas molecules from forming while it was hot. The density is an input. So fast a quench leaves far more dangling bonds than a real film has, and the composition may really crystallise or unmix.", "cell": "Number 1 of 6. One cell's values scatter about the glass's.", "atoms_in_the_cell": {"C": 81, "H": 32, "Si": 10}, "structure": {"method": "A learned potential's quench, last relaxed in r²SCAN+rVV10 by our DFT code.", "cubic_cell_side_angstrom": 9.793, "positions_angstrom": {"C": [[6.0, 5.35, 0.43], [8.35, 3.57, 4.41], [7.43, 6.85, 7.57], [3.09, 0.69, 8.42], [4.38, 2.72, 6.08], [6.77, 4.31, 8.01], [8.46, 6.64, 8.72], [8.77, 3.5, 0.85], [6.16, 7.73, 8.01], [7.02, 1.48, 5.19], [6.68, 7.12, 2.56], [3.78, 5.37, 7.25], [7.31, 6.96, 5.04], [7.4, 3.5, 1.27], [5.59, 4.79, 8.92], [5.6, 3.38, 8.25], [4.31, 5.24, 5.83], [1.22, 9.03, 9.33], [2.9, 3.04, 9.17], [0.74, 1.16, 5.01], [8.82, 7.72, 0.0], [8.15, 1.58, 9.17], [7.05, 1.24, 0.2], [6.56, 5.65, 2.63], [7.18, 7.75, 3.74], [1.01, 3.37, 3.99], [5.03, 7.1, 8.87], [7.38, 9.15, 3.89], [0.31, 0.37, 6.08], [9.65, 5.02, 2.67], [2.99, 4.87, 2.59], [2.37, 5.3, 1.26], [0.71, 8.74, 4.17], [1.02, 2.52, 5.18], [7.96, 2.23, 4.3], [4.73, 3.86, 5.31], [7.31, 9.79, 5.2], [9.5, 3.88, 3.61], [7.56, 9.07, 6.31], [7.96, 7.65, 6.25], [1.59, 3.44, 9.45], [0.59, 8.74, 5.71], [6.64, 2.29, 1.19], [5.86, 5.21, 3.73], [3.57, 3.54, 2.42], [5.46, 2.18, 1.94], [2.21, 9.53, 2.07], [5.55, 9.08, 1.0], [0.46, 2.78, 8.84], [9.63, 1.07, 7.23], [6.39, 9.77, 9.75], [3.87, 8.14, 8.98], [5.27, 3.96, 3.99], [1.87, 6.76, 1.32], [4.53, 2.7, 7.47], [1.29, 4.37, 0.72], [9.08, 2.59, 9.58], [4.7, 5.74, 8.33], [6.64, 9.1, 8.53], [5.65, 6.73, 0.43], [7.04, 5.37, 7.02], [8.47, 0.81, 8.03], [9.54, 7.65, 6.32], [2.22, 0.33, 9.53], [3.82, 1.51, 5.44], [9.74, 8.93, 9.74], [6.06, 7.67, 1.38], [4.83, 3.15, 2.82], [0.89, 0.37, 3.85], [3.51, 2.0, 8.34], [6.71, 4.8, 1.47], [4.09, 8.74, 0.56], [1.16, 2.97, 6.47], [7.55, 9.65, 7.63], [7.91, 0.18, 2.91], [0.55, 2.25, 7.52], [3.04, 0.06, 0.93], [8.35, 1.47, 3.17], [0.03, 4.38, 1.3], [3.62, 9.21, 7.81], [1.43, 0.7, 2.6]], "H": [[2.99, 1.14, 6.03], [6.96, 1.89, 6.19], [3.48, 4.35, 7.52], [9.31, 0.0, 0.43], [3.75, 5.6, 2.86], [8.83, 5.73, 2.73], [9.13, 7.11, 0.86], [5.92, 2.66, 8.99], [9.35, 6.15, 8.34], [8.16, 9.53, 1.96], [3.85, 7.95, 1.28], [4.55, 9.47, 7.28], [9.58, 8.34, 3.74], [3.21, 5.28, 0.54], [5.67, 7.94, 7.05], [6.06, 5.53, 6.59], [7.62, 3.98, 8.59], [4.39, 0.02, 3.37], [6.04, 1.59, 4.72], [3.45, 5.45, 5.16], [3.46, 1.69, 4.43], [0.78, 6.73, 1.36], [9.74, 7.75, 7.38], [7.87, 8.11, 0.35], [1.38, 1.68, 2.15], [8.01, 5.88, 9.35], [3.15, 2.95, 1.6], [1.69, 3.04, 3.2], [1.6, 3.92, 6.69], [3.64, 3.71, 9.58], [8.93, 1.95, 2.4], [4.56, 0.71, 5.4]], "Si": [[2.13, 7.9, 2.97], [2.12, 6.26, 7.36], [1.43, 5.29, 3.79], [2.52, 8.34, 6.38], [5.42, 6.52, 4.97], [8.05, 5.13, 5.45], [4.66, 0.58, 1.98], [0.41, 5.93, 5.87], [3.84, 8.14, 4.49], [2.13, 7.42, 9.33]]}}, "density": {"method": "It's an input.", "g_per_cm3": 2.27}, "pressure": {"method": "The static pressure at that density, in r²SCAN+rVV10 by our DFT code.", "known_error": "It was within 1.5 GPa of VASP's in 19 films. It depends on the quench, and isn't a prediction of a deposited film's stress.", "gpa": 4.0}, "thermal_conductivity": {"method": "Calculated by the harmonic theory of Allen and Feldman, in r²SCAN+rVV10 without spin, by our plane-wave PAW DFT code. That relaxed the cell's atoms again at its volume, to 0.003 eV/Å, and found its force constants by perturbation theory, at 500 eV and the k-point (¼, ¼, ¼). They were interpolated to 4×4×4 wavevectors. The long-ranged forces of the Born charges are left out in this cell, where the filled and empty levels at that k-point, which may be a defect's, lie within 0.5 eV, and the levels there are smeared by 0.05 eV. A mode's diffusivity sums its couplings to the others by the heat flux, and we gave that sum's delta function a Gaussian's standard deviation of 2.4 meV, which is four spacings of the lower half of the modes. The modes have Bose–Einstein statistics, and the structure is frozen at every temperature. Anharmonicity, the long free paths of sound waves, any electrons' heat and a film's interfaces are left out.", "known_error": "It failed its check, and can read far too low. For 17 films of silicon nitride, silicon and carbon at room temperature, it gave a median 0.7 of the measured value, and 0.4 to 1.0 for eight in ten. It told them apart no better than one constant does. Hydrogenated silicon came out at a third of the measured value, and a bulk diamond-like carbon at under a tenth. Three carbon films read 0.8 to 1.5 at room temperature, and 0.4 to 0.9 at 100 K.", "cautions": ["Some of these results are doubtful; see the notes after them."], "at_300_k_w_per_m_k": 1.21, "along_x_y_and_z_at_300_k_w_per_m_k": [1.02, 1.27, 1.35], "by_temperature_w_per_m_k": {"100 K": 0.388, "150 K": 0.64, "200 K": 0.865, "250 K": 1.06, "300 K": 1.21, "400 K": 1.44, "500 K": 1.59, "600 K": 1.7}, "notes_on_the_results": {"cautions": ["In this cell, halving or doubling the Gaussian changes the value at 100 K by 17%."]}}, "run_times": ["r²SCAN+rVV10 relaxation, perturbation theory and Allen–Feldman sums in our DFT code (123 atoms): 480 s on 16 vCPUs (AMD EPYC)."]}